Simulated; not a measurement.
{"formula": "Cu2GaBSe4", "space_group": "I-4", "property": "infrared spectrum", "method": {"name": "r²SCAN, from the harmonic vibrations at Γ and the Born charges", "program": "dft", "known_error": "In our tests of r²SCAN on 200 measured infrared and Raman lines of 41 crystals, half of the frequencies were within 1.6% and nine in ten within 7%, soft ones worst, but no intensity was compared with a measurement."}, "notes": ["By symmetry, the optical modes are 3A, seen in Raman spectra alone; and 6B + 6E, seen in both Raman and infrared spectra.", "Only a few kinds of bond are examined in naming a mode's motion, so it may also stretch others.", "The lines are at their harmonic, transverse frequencies. Stability away from Γ wasn't calculated. Intensities are areas, averaged over directions and for a mole of the formula as it's written. A relative one has the largest as 100, and is null where symmetry forbids the line. Brackets give the direction of the field that is absorbed. Only the main shares of the kinetic energy are given.", "The remaining notes are on the crystal's structure and ground state.", "r²SCAN puts Cu's and Ag's filled d levels too high, so such a compound's gap is typically 0.6 to 1.1 eV too narrow, and can close."], "structure": {"cell": {"a": 5.434, "c": 10.452}, "sites": [["Cu", "2a", 0, 0, 0], ["Cu", "2c", 0, 0.5, 0.25], ["Ga", "2b", 0, 0, 0.5], ["B", "2d", 0, 0.5, 0.75], ["Se", "8g", 0.2204, 0.2728, 0.8635]], "relaxed_in": "r²SCAN", "starting_structure": "a calculated one, made by putting other elements into a structure from the Materials Project or the Crystallography Open Database and relaxing it with the learned potential PET-OMat"}, "values": {"infrared_active_lines": 12, "strongest_line_cm-1": 532, "its_intensity_km_per_mol": 682, "total_intensity_km_per_mol": 1575, "highest_polar_longitudinal_frequency_cm-1": 543, "lines": [{"frequency_cm-1": 68, "symmetry": "E (⊥ c)", "relative_intensity": 0, "raman_active": true, "kinetic_energy": "Cu 55%, Se 38%"}, {"frequency_cm-1": 101, "symmetry": "B (∥ c)", "relative_intensity": 0, "raman_active": true, "kinetic_energy": "Cu 42%, Ga 30%, Se 28%"}, {"frequency_cm-1": 105, "symmetry": "B (∥ c)", "relative_intensity": 0, "raman_active": true, "kinetic_energy": "Cu 81%, Se 16%"}, {"frequency_cm-1": 124, "symmetry": "E (⊥ c)", "relative_intensity": 3, "raman_active": true, "kinetic_energy": "Cu 39%, Se 34%, Ga 25%"}, {"frequency_cm-1": 167, "symmetry": "E (⊥ c)", "relative_intensity": 16, "raman_active": true, "kinetic_energy": "Cu 50%, Se 42%", "motion": "stretches Cu–Se"}, {"frequency_cm-1": 193, "symmetry": "A", "relative_intensity": null, "raman_active": true, "kinetic_energy": "Se 100%", "motion": "turns BSe₄ groups"}, {"frequency_cm-1": 198, "symmetry": "A", "relative_intensity": null, "raman_active": true, "kinetic_energy": "Se 100%", "motion": "bends BSe₄ groups"}, {"frequency_cm-1": 201, "symmetry": "B (∥ c)", "relative_intensity": 14, "raman_active": true, "kinetic_energy": "Se 52%, Cu 33%", "motion": "stretches Cu–Se"}, {"frequency_cm-1": 206, "symmetry": "E (⊥ c)", "relative_intensity": 0, "raman_active": true, "kinetic_energy": "Se 65%, Cu 32%", "motion": "stretches Cu–Se"}, {"frequency_cm-1": 206, "symmetry": "B (∥ c)", "relative_intensity": 4, "raman_active": true, "kinetic_energy": "Se 76%, Cu 17%", "motion": "bends BSe₄ groups"}, {"frequency_cm-1": 230, "symmetry": "A", "relative_intensity": null, "raman_active": true, "kinetic_energy": "Se 100%", "motion": "stretches B–Se symmetrically"}, {"frequency_cm-1": 251, "symmetry": "E (⊥ c)", "relative_intensity": 31, "raman_active": true, "kinetic_energy": "Se 56%, Ga 44%", "motion": "stretches Ga–Se"}, {"frequency_cm-1": 264, "symmetry": "B (∥ c)", "relative_intensity": 16, "raman_active": true, "kinetic_energy": "Se 63%, Ga 35%", "motion": "bends BSe₄ groups"}, {"frequency_cm-1": 529, "symmetry": "B (∥ c)", "relative_intensity": 45, "raman_active": true, "kinetic_energy": "B 95%", "motion": "stretches B–Se antisymmetrically"}, {"frequency_cm-1": 532, "symmetry": "E (⊥ c)", "relative_intensity": 100, "raman_active": true, "kinetic_energy": "B 94%", "motion": "stretches B–Se antisymmetrically"}]}, "ground_state": {"method": "r²SCAN", "program": "dft", "energy_above_hull_meV_per_atom": 36, "magnetic_order": "none"}, "notes_on_the_results": {"notes": ["The Born charges, as means over directions and each element's atoms, are 0.79 for Cu, 2.72 for Ga, 1.72 for B and −1.51 for Se. A line's dipole needn't follow from the mean Born charges, since their principal values run from −2.27 to −0.98 for Se."]}, "run_times": {"this_property": ["r²SCAN DFPT Γ-point phonons, permittivity and Born charges with their ground state (8 atoms, 128 k-points, 432-point k-mesh for the density and further k-points of its own for the field's response): 71 s on 16 vCPUs (AMD EPYC)."]}}